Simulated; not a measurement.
{"conductor": "Ir (fcc)", "grain_boundary": "asymmetric 33.6° boundary (-2 -13 5)/(-3 -3 2) (Σ33)", "series": ["Asymmetric high-angle grain boundaries in Ir (fcc)", "The asymmetric 33.6° boundary (-2 -13 5)/(-3 -3 2) (Σ33) in cubic conductors"], "method_of_the_energies": "Plane-wave PAW DFT in our DFT code, at 0 K, without vibrations or spin–orbit coupling. The periodic cell has 224 atoms, and two boundaries about 16 Å apart, which an inversion makes alike. r²SCAN relaxed its atoms (to 0.015 eV/Å, on a coarser mesh, and without the program's test for saddles) and its third vector. The energies are single points on a mesh of 18 k-points in the whole zone, in a single layer along the normal, with a Gaussian smearing of 0.15 eV extrapolated to none, and with the search for lower electronic states on. Those in PBEsol and RPBE are on r²SCAN's structures, scaled evenly to each method's own bulk volume. The plane waves fade out smoothly around 570 eV in r²SCAN, 450 eV in PBEsol and 450 eV in RPBE. The boundary's energy is the excess over the perfect crystal, on the same k-points in the plane, so that much of their error cancels.", "method_of_the_resistance": "Landauer transmission at zero bias between two semi-infinite perfect crystals, from plane-wave PAW DFT in our DFT code, in r²SCAN, PBEsol, LAK (the meta-GGA of Lebeda, Aschebrock and Kümmel) and PBEsol+SOC (with spin–orbit coupling), all on one structure. The junction's potential comes from a slab of 333 atoms, with about 15 Å or more of each crystal, k-points that span 38 Å or more, a Gaussian smearing of 0.1 eV and no search for lower electronic states. Each crystal's potential comes from a bulk run of its own. The plane waves fade out smoothly around 570 eV in r²SCAN, 330 eV in PBEsol, 570 eV in LAK and 330 eV in PBEsol+SOC. The conductance per area, G, is averaged over the electrons' energies at 300 K, with the atoms at rest, and is summed over 50 inequivalent k-points in r²SCAN, on a fixed mesh of 12×8. With G₁ and G₂ the perfect crystals' ballistic conductances, the specific resistance is 1/G − (1/G₁ + 1/G₂)/2, a formula that takes the arriving electrons' directions to be randomised. 1 fΩ m² is 10⁻¹⁵ Ω m². The junction is one boundary of the periodic cell, cut midway to the next on each side, and not relaxed again. The program's second, refined self-consistent run was left out.", "structure_found_by": "Learned potentials only proposed the structures. 2 independent searches, and one more from their best, made 2,894 trials on the learned NEP89 and PET-MAD-XS, many with annealing, that varied the grains' slide and the boundary's number of atoms. The learned PET-MAD ranked the best. r²SCAN relaxed 5 candidates, and this is the lowest that ended soundly, as the relaxation's mesh ranked them. No larger repeat was tried, and the search kept the boundary to a layer about 10 Å thick.", "tests": "These tests began from our usual meshes, which have a single layer of k-points along the normal. We tested one randomly drawn high-angle boundary in each of nine conductors, in r²SCAN. Grains about 1.7 times as thick changed the energy by at most 3%. Outside MoSi2, they changed the resistance by 4% in Cu and by under 2% in the rest. In six, 18 Å of each crystal in place of 11, and a finer sum over k-points, each changed the resistance by under 1%. MoSi2's changed by 7% with a longer slab and by 2% with a finer sum. Searches twice as long, from other seeds, changed the energy by at most 1.9% for eight boundaries in elemental metals and eight in compounds, but two of their resistances by 5 and 9%. For one boundary each in CoAl, RhAl, IrAl, NiSi and NiSi2, 22 Å of each crystal in place of 15 changed the resistance by at most 0.4%, though a crystal's potential had strayed by up to 0.5 eV. On 15 ordered grain boundaries in 11 conductors, 25 Å of each crystal in the slab changed the resistance by at most 0.5%. As a second code, SIESTA with TBtrans repeated 21 of our smaller general boundaries and faults in PBEsol, on the same structures and by the same formula. Of those, 9 had guests, and all were drawn at random. Our DFT code's whole resistance differed from SIESTA's by a median 0.9%, and by at most 19%.", "lab_check": "This method missed its lab check. As a share of what measured polycrystals show for each boundary crossed, which is itself uncertain by up to twofold, the median resistance of three to five clean general boundaries was about 110% in Al, 30% in Cu and 30% in Ni. Against less certain measurements it was about 110% in Ag, 50% in Au and 90% in Mo. In Zn the search gave too few boundaries to compare. Earlier studies by this method missed too, as real boundaries in bulk metals resisted more than the calculated ones. These energies haven't been compared with measurements.", "geometry": {"chosen": "At random, from the boundaries with unlike planes on the two sides that fit a small periodic cell, are turned by over 15° and lie over 10° from a symmetric one, leaving out those near Σ3 to Σ11. It stands for a general boundary, but isn't a draw from a real film's.", "lower grain": {"plane": "(-2 -13 5)", "along_x": "[4 -1 -1]"}, "upper grain": {"plane": "(-3 -3 2)", "along_x": "[1 -1 0]"}, "disorientation_deg": 33.6, "that_smallest_equivalent_rotation's_axis_from_the_boundary's_normal_deg": 90, "sigma": 33, "largest_strain_of_either_grain_in_the_plane_percent": 0.0, "r²SCAN_lattice_constants_A": [3.845, 3.845, 3.845]}, "energy_J_m2": {"r²SCAN": 1.93, "PBEsol": 2.11, "RPBE": 1.77}, "resistance": {"r²SCAN": {"specific_resistance_fOhm_m2": 0.686, "conductance_per_fOhm_m2": 0.8408, "perfect_crystal's_ballistic_conductance_per_fOhm_m2": {"lower grain": 2.04, "upper grain": 1.93}, "percent_of_channels_reflected": {"lower grain": 58.9, "upper grain": 56.5}, "percent_that_must_reflect_for_want_of_a_channel_at_the_same_wavevector_of_this_cell": {"lower grain": 9.0, "upper grain": 3.0}, "change_in_the_resistance_on_every_other_k_point_percent": 0.9}, "PBEsol": {"specific_resistance_fOhm_m2": 0.664, "conductance_per_fOhm_m2": 0.8594, "perfect_crystal's_ballistic_conductance_per_fOhm_m2": {"lower grain": 2.06, "upper grain": 1.95}, "percent_of_channels_reflected": {"lower grain": 58.2, "upper grain": 55.9}, "percent_that_must_reflect_for_want_of_a_channel_at_the_same_wavevector_of_this_cell": {"lower grain": 8.0, "upper grain": 3.0}, "change_in_the_resistance_on_every_other_k_point_percent": 0.8}, "LAK": {"specific_resistance_fOhm_m2": 0.729, "conductance_per_fOhm_m2": 0.8061, "perfect_crystal's_ballistic_conductance_per_fOhm_m2": {"lower grain": 2.02, "upper grain": 1.9}, "percent_of_channels_reflected": {"lower grain": 60.0, "upper grain": 57.5}, "percent_that_must_reflect_for_want_of_a_channel_at_the_same_wavevector_of_this_cell": {"lower grain": 9.0, "upper grain": 3.0}, "change_in_the_resistance_on_every_other_k_point_percent": 0.8}, "PBEsol+SOC": {"specific_resistance_fOhm_m2": 0.693, "conductance_per_fOhm_m2": 0.8189, "perfect_crystal's_ballistic_conductance_per_fOhm_m2": {"lower grain": 1.95, "upper grain": 1.84}, "percent_of_channels_reflected": {"lower grain": 57.9, "upper grain": 55.5}, "percent_that_must_reflect_for_want_of_a_channel_at_the_same_wavevector_of_this_cell": {"lower grain": 8.0, "upper grain": 2.0}, "change_in_the_resistance_on_every_other_k_point_percent": 0.4}}, "its_range_across_methods_as_percent_of_their_mean": 9.4, "resistivity_that_one_such_boundary_across_a_line_every_10_nm_would_add_uOhm_cm": {"r²SCAN": 6.86, "PBEsol": 6.64, "LAK": 7.29, "PBEsol+SOC": 6.93}, "resistance_over_that_of_a_wall_that_scatters_every_electron_at_random": {"r²SCAN": 1.4, "PBEsol": 1.3, "LAK": 1.4, "PBEsol+SOC": 1.3}, "copper_by_the_same_methods": {"of": "the same boundary", "specific_resistance_fOhm_m2": {"r²SCAN": 0.208, "PBEsol": 0.207, "LAK": 0.214}, "this_one's_over_that": {"r²SCAN": 3.3, "PBEsol": 3.2, "LAK": 3.4}}, "another_form_of_this_boundary": {"about": "In r²SCAN, the highest form on which one of the searches ended, as the relaxation's mesh ranked them.", "energy_J_m2": 1.94, "specific_resistance_fOhm_m2": 0.658}, "the_boundary": {"about": "In r²SCAN, against the perfect crystal with as many atoms. An atom is disturbed if its dozen or so nearest neighbours lie, as a root mean square, over 0.27 Å from their places on either side.", "repeat's_area_A2": 104.0, "excess_volume_A3_per_A2": 0.42, "disturbed_atoms_per_nm2": 35.6, "thickness_of_their_layer_A": 5.7, "change_in_pairs_within_3.28_A_per_nm2": {"Ir–Ir": -26.0}, "shortest_distances_A": {"Ir–Ir": {"here": 2.4, "in_the_bulk": 2.72}}, "roomiest_hole's_distance_to_its_atoms_A": {"here": 2.22, "in_the_bulk": 1.92}}, "structure": {"repeat_in_the_plane_A": [[8.1564, 0.0, 0.0], [0.0, 12.7524, 0.0]], "lower_crystal": {"fills_the_heights_below_A": 0.0, "vectors_A": [[-8.1564, 0.0, 0.0], [0.0, -12.7524, 0.0], [3.1719, -3.4779, 0.1366]], "atoms_A": [["Ir", 6.57, 8.115, -0.068]]}, "atoms_between_A": [["Ir", 1.585, 4.636, 0.064], ["Ir", 4.756, 1.16, 0.207], ["Ir", 7.927, 10.438, 0.342], ["Ir", 2.947, 6.958, 0.482], ["Ir", 6.119, 3.477, 0.618], ["Ir", 1.13, 0.0, 0.758], ["Ir", 4.307, 9.275, 0.872], ["Ir", 7.475, 5.796, 1.015], ["Ir", 2.492, 2.321, 1.169], ["Ir", 5.663, 11.594, 1.302], ["Ir", 0.682, 8.124, 1.448], ["Ir", 3.853, 4.635, 1.563], ["Ir", 7.018, 1.16, 1.714], ["Ir", 2.039, 10.439, 1.856], ["Ir", 5.209, 6.959, 1.988], ["Ir", 0.231, 3.471, 2.092], ["Ir", 3.395, 0.0, 2.247], ["Ir", 6.561, 9.274, 2.405], ["Ir", 1.585, 5.796, 2.532], ["Ir", 4.746, 2.315, 2.687], ["Ir", 7.931, 11.587, 2.785], ["Ir", 2.951, 8.121, 2.934], ["Ir", 6.117, 4.637, 3.076], ["Ir", 1.12, 1.156, 3.224], ["Ir", 4.287, 10.413, 3.336], ["Ir", 7.488, 6.963, 3.466], ["Ir", 2.49, 3.48, 3.634], ["Ir", 5.648, -0.01, 3.741], ["Ir", 0.669, 9.276, 3.914], ["Ir", 3.857, 5.782, 4.022], ["Ir", 7.04, 2.326, 4.161], ["Ir", 2.039, 11.597, 4.325], ["Ir", 5.205, 8.113, 4.439], ["Ir", 0.236, 4.616, 4.533], ["Ir", 3.392, 1.16, 4.714], ["Ir", 6.579, 10.434, 4.85], ["Ir", 1.617, 6.974, 4.969], ["Ir", 4.775, 3.483, 5.138], ["Ir", 7.924, 12.713, 5.252], ["Ir", 2.936, 9.284, 5.425], ["Ir", 6.142, 5.803, 5.515], ["Ir", 1.148, 2.321, 5.683], ["Ir", 4.303, 11.553, 5.77], ["Ir", 7.469, 8.122, 5.988], ["Ir", 2.51, 4.632, 6.131], ["Ir", 5.65, 1.157, 6.183], ["Ir", 0.685, 10.426, 6.421], ["Ir", 3.865, 6.93, 6.482], ["Ir", 7.017, 3.499, 6.635], ["Ir", 1.964, -0.013, 6.81], ["Ir", 0.269, 5.794, 6.848], ["Ir", 5.203, 9.264, 6.887], ["Ir", 3.374, 2.314, 7.189], ["Ir", 6.539, 11.634, 7.297], ["Ir", 1.57, 8.119, 7.449], ["Ir", 4.816, 4.697, 7.535], ["Ir", 7.84, 1.207, 7.548], ["Ir", 4.241, 12.727, 8.018], ["Ir", 2.861, 10.464, 8.036], ["Ir", 6.172, 6.978, 8.054], ["Ir", 1.123, 3.44, 8.19], ["Ir", 7.405, 9.397, 8.34], ["Ir", 3.873, 8.097, 8.759], ["Ir", 2.596, 5.779, 8.835], ["Ir", 8.096, 5.717, 9.228], ["Ir", 6.691, 3.473, 9.361], ["Ir", 3.91, 3.458, 9.491], ["Ir", 2.558, 1.226, 9.631], ["Ir", 5.399, 1.199, 9.87], ["Ir", 8.09, 1.158, 9.937], ["Ir", 6.744, 11.54, 10.015], ["Ir", 1.304, 11.601, 10.162], ["Ir", 3.988, 11.576, 10.236], ["Ir", 5.384, 9.305, 10.551], ["Ir", 2.606, 9.308, 10.599], ["Ir", 8.108, 9.254, 10.687], ["Ir", 6.641, 6.94, 10.904], ["Ir", 3.996, 6.912, 11.013], ["Ir", 1.29, 6.949, 11.016], ["Ir", 5.356, 4.633, 11.407], ["Ir", 2.606, 4.623, 11.407], ["Ir", 8.064, 4.569, 11.486], ["Ir", 3.984, 2.296, 11.84], ["Ir", 1.278, 2.325, 11.864], ["Ir", 6.746, 2.314, 11.884], ["Ir", 2.63, -0.011, 12.216], ["Ir", 5.367, -0.013, 12.251], ["Ir", 8.061, 12.704, 12.253], ["Ir", 1.265, 10.44, 12.649], ["Ir", 6.724, 10.42, 12.661], ["Ir", 4.004, 10.399, 12.663], ["Ir", 5.348, 8.1, 13.034], ["Ir", 8.059, 8.078, 13.049], ["Ir", 2.638, 8.099, 13.052], ["Ir", 6.713, 5.789, 13.463], ["Ir", 1.272, 5.776, 13.469], ["Ir", 3.986, 5.763, 13.473], ["Ir", 5.345, 3.457, 13.876], ["Ir", 2.652, 3.467, 13.887], ["Ir", 8.088, 3.451, 13.944], ["Ir", 1.28, 1.132, 14.278], ["Ir", 3.989, 1.124, 14.285], ["Ir", 6.732, 1.142, 14.326], ["Ir", 5.352, 11.567, 14.671], ["Ir", 2.649, 11.576, 14.688], ["Ir", 8.069, 11.566, 14.744], ["Ir", 1.277, 9.251, 15.051], ["Ir", 6.714, 9.26, 15.116], ["Ir", 3.998, 9.253, 15.148], ["Ir", 5.35, 6.937, 15.458], ["Ir", 2.639, 6.942, 15.532], ["Ir", 8.064, 6.929, 15.543]], "upper_crystal": {"fills_the_heights_above_A": 15.726, "vectors_A": [[-2.7188, 0.0, 0.0], [0.0, -12.7524, 0.0], [1.3594, -2.3186, 0.4099]], "atoms_A": [["Ir", 8.073, 6.941, 15.521]]}}, "run_times": ["r²SCAN relaxation of the bulk, in our DFT code (1 atoms): 6 s on 16 vCPUs (AMD EPYC).", "search for the boundary's low forms, on the learned potentials NEP89, PET-MAD-XS and PET-MAD, 3 runs: 1,906 to 1,947 s each on 32 vCPUs (AMD EPYC, Intel Xeon).", "r²SCAN relaxation of a form of the boundary, in our DFT code, 5 runs (224 to 226 atoms): 18 to 23 s each on one H200.", "r²SCAN single points of the grains' perfect crystals, in our DFT code, 2 runs (1 atoms): 9 to 15 s each on one H200.", "r²SCAN single point of the bicrystal, in our DFT code, 2 runs (224 to 226 atoms): 123 to 137 s each on one H200.", "PBEsol relaxation of the bulk, in our DFT code (1 atoms): 6 s on 16 vCPUs (AMD EPYC).", "PBEsol single point of the bicrystal, in our DFT code (224 atoms): 57 s on one H200.", "PBEsol single points of the grains' perfect crystals, in our DFT code (1 atoms): 14 s on one H200.", "RPBE relaxation of the bulk, in our DFT code (1 atoms): 9 s on 16 vCPUs (AMD EPYC).", "RPBE single point of the bicrystal, in our DFT code (224 atoms): 58 s on one H200.", "RPBE single points of the grains' perfect crystals, in our DFT code (1 atoms): 14 s on one H200.", "r²SCAN transmission in our DFT code, 2 runs (333 to 334 atoms): 317 to 319 s each on one H200.", "PBEsol transmission in our DFT code (333 atoms): 214 s on one H200.", "LAK transmission in our DFT code (333 atoms): 336 s on one H200.", "PBEsol+SOC transmission in our DFT code (333 atoms): 1,289 s on one H200."]}